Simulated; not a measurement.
{"formula": "YCu3Zn", "space_group": "I4mm", "property": "plasma frequency and Fermi velocity", "method": {"name": "r²SCAN", "program": "The DFT code and BoltzTraP2 26.3.1", "known_error": "In our tests on 28 metals, its plasma frequencies missed the measured ones by 13% in the median and were mostly too high, most of all in the magnets Fe and FeSn, at 1.7 and 2.6 times the measured."}, "notes": ["BoltzTraP2 interpolated the bands from 244 irreducible k-points. The sums over the Fermi surface are at 300 K, without spin–orbit coupling. The plasma frequency is Drude's, unscreened. All electrons are taken to have one mean free path λ, which isn't calculated. Correlations that make electrons heavier are left out."], "values": {"plasma_frequency_eV": 5.91, "rms_fermi_velocity_1e5_m_per_s": 6.55, "resistivity_times_mean_free_path_1e-16_ohm_m2": 9.73, "lowest_plasma_frequency_eV": 5.41, "highest_plasma_frequency_eV": 6.14, "resistivity_times_mean_free_path_along_best_axis_1e-16_ohm_m2": 8.93, "resistivity_times_mean_free_path_along_worst_axis_1e-16_ohm_m2": 11.8}, "structure": {"cell": {"a": 3.883, "c": 10.689}, "sites": [["Y", "2a", 0, 0, 0], ["Cu", "2a", 0, 0, 0.3955], ["Cu", "4b", 0, 0.5, 0.2594], ["Zn", "2a", 0, 0, 0.6219]], "relaxed_in": "r²SCAN", "starting_structure": "a calculated one from the Alexandria database"}, "ground_state": {"method": "r²SCAN", "program": "dft", "energy_above_hull_meV_per_atom": 90, "magnetic_order": "none"}, "notes_on_the_results": {"notes": ["The plasma frequency is 6.14 eV in the ab plane and 5.41 along c, with a root mean square of 5.91. On their own k-mesh, these sums have 0.50 states per eV and atom at the Fermi level.", "The resistivity times λ is 8.93 × 10⁻¹⁶ Ω m² in the ab plane and 11.8 along c, with a harmonic mean of 9.73."]}, "run_times": {"this_property": ["r²SCAN single point with band energies, 3 runs (5 atoms, 576 k-points): from 17 s (bands at 89 k-points) to 39 s (bands at 320 k-points) on 4 vCPUs (Intel Xeon), summing to 81 s.", "BoltzTraP2, band interpolation and Boltzmann transport, 2 runs (5 atoms, 5 bands): 11 s (89 irreducible k-points) and 11 s (244 irreducible k-points) on 4 vCPUs (AMD EPYC).", "Together these used 6.9 vCPU-minutes."]}}